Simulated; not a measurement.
{"formula": "V2O5", "space_group": "Pnma", "property": "point defect", "of": {"defect": "Si on V's site", "site": ["V", "4c", 0.0703, 0.25, 0.1064]}, "method": {"name": "HSE06 supercell at one k-point, with the atoms held where r²SCAN+rVV10 left them after a search in PBEsol, and corrected for its size", "program": "VASP 6.6.1, with our DFT code for the band gap and the permittivities, and pydefect 0.10.1 for the correction", "known_error": "Only two deep acceptors' levels were checked, which were 0.06 and 0.13 eV deeper than measured."}, "notes": ["Charges from +3 to −1 were calculated, in a supercell of 84 atoms whose images lie 9.8 Å apart. There, at one mean-value k-point, away from Γ, VASP relaxed 16 defect structures with PBEsol, and then, with r²SCAN+rVV10, the best at each charge that the defect held. A relaxation stops, often at its first step in the second functional, once it is predicted to gain under 4 meV more in the first or 8 meV in the second, and that gain is counted. One that runs out of steps may have up to 50 meV left. The size correction (after Kumagai and Oba) uses a static permittivity of 7 to 21 by axis. Of two sites it is on the one that is lowest at a charge of −1, by 1.10 eV in PBEsol. Its other charges were started only there, and on another site its levels may differ.", "Only the nearest neighbours are listed, so longer bonds may be left out.", "In such a compound of V, HSE06's gap may be too wide as well as too narrow, and the levels' depths err with it.", "The remaining notes are on the crystal's structure and ground state.", "In our tests on thirteen oxides of pentavalent V, the gap in r²SCAN was from 13% narrower than the measured one to 30% wider, and more often wider."], "caution": "Some of these results are doubtful; see the notes after them.", "values": {"host_band_gap_eV": 3.56, "stable_charges": null, "transition_levels": [{"charges": "+2/0", "above_valence_band_eV": null, "below_conduction_band_eV": null}, {"charges": "0/-1", "above_valence_band_eV": 2.08, "below_conduction_band_eV": 1.48}]}, "structure": {"cell": {"a": 9.897, "b": 3.555, "c": 9.849}, "sites": [["V", "4c", 0.0703, 0.25, 0.1064], ["V", "4c", 0.374, 0.25, 0.0168], ["O", "4c", 0.0711, 0.25, 0.5372], ["O", "4c", 0.2441, 0.25, 0.1437], ["O", "4c", 0.2882, 0.25, 0.8826], ["O", "4c", 0.4359, 0.25, 0.544], ["O", "4c", 0.4955, 0.25, 0.2523]], "relaxed_in": "r²SCAN+rVV10", "starting_structure": "a calculated one from the Materials Project"}, "ground_state": {"method": "r²SCAN+rVV10", "program": "our DFT code", "energy_above_hull_meV_per_atom": 26, "magnetic_order": "none"}, "notes_on_the_results": {"notes": ["VASP then ran HSE06 on five of the defect's structures and on the perfect cell, with the atoms held. Those are the states that were stable in r²SCAN or might become so, and the hybrid hasn't tested any other charge. The valence-band top is the perfect cell's highest level, moved by r²SCAN's step from its k-point to the true top, and the gap of 3.6 eV is HSE06's by our DFT code.", "At a charge of +1 it was run only without spin, between two states that have spin. So a lower state there may have been missed, and the level that skips it isn't settled.", "As the Fermi level rises through the gap, the defect's charge seems to go from +2 to 0, then −1. (+2/0) isn't settled, and came out 1.68 eV above the valence-band top and 1.88 eV below the conduction-band bottom. It takes more than one electron at once (negative U), and there the charge +1 lies 0.15 eV higher. (0/−1) lies 2.08 eV above the valence-band top and 1.48 eV below the conduction-band bottom.", "Counting from the valence-band top, the study from r²SCAN+rVV10's energies, in the same gap, has (+3/+2) at 0.27 eV; (+2/0) at 1.58 eV; (0/−1) at 1.88 eV.", "At a charge of −1, it has 5 O at 1.58 to 1.83 Å, where V had 4 O at 1.58 to 1.88 Å. At a charge of 0, with one unpaired electron and 82% of the atoms' spin on one O, it has 5 O at 1.65 to 1.77 Å, where V had 4 O at 1.58 to 1.88 Å. At a charge of +2, with one unpaired electron and 95% of the atoms' spin on two O, it has 6 O at 1.71 to 1.94 Å, where V had 4 O at 1.58 to 1.88 Å, and lies 0.4 Å off the site, and 2 O atoms have moved 1.5 to 1.8 Å off their sites.", "At a charge of +3, HSE06 leaves a force of 2.4 eV/Å, net of any in the perfect cell, on an atom of a localised state that misses being stable by 0.19 eV, so that state might gain up to some tenths of an eV by relaxing.", "The remaining notes are on the crystal's structure and ground state.", "The crystal lies 26 meV per atom above another structure of this formula, one from our own calculations in space group P4/n."]}, "run_times": {"this_property": ["Our DFT code, r²SCAN single point (28 atoms, 32 k-points): 16 s on 4 vCPUs (AMD EPYC).", "Our DFT code, r²SCAN single point (28 atoms, 108 k-points): 9 s on 16 vCPUs (AMD EPYC).", "Our DFT code, r²SCAN single point with band energies, 3 runs (28 atoms, 32 k-points): from 8 s (bands at 30 k-points) to 13 s (bands at 67 k-points) on 16 vCPUs (AMD EPYC), summing to 29 s.", "Our DFT code, r²SCAN single point with band energies (28 atoms, 72 k-points, bands at 4 k-points): 19 s on 4 vCPUs (AMD EPYC).", "Our DFT code, HSE06 single point with band energies (28 atoms, 32 k-points, bands at 2 k-points): 3.0 min on 16 vCPUs (AMD EPYC).", "Our DFT code, r²SCAN DFPT Γ-point phonons, permittivity and Born charges with their ground state (28 atoms, 40 k-points, further k-points of its own for the field's response): 83 s on 16 vCPUs (AMD EPYC).", "pydefect, finite-size charge corrections, 21 runs: 2 to 3 s each on 4 vCPUs, summing to 51 s.", "Its runs, timed or not, include those on the perfect crystal, and the semilocal search for the defect's structures."]}}